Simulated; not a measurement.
{"formula": "TaNi3", "space_group": "I4/mmm", "property": "lattice thermal conductivity", "of": {"temperature_K": 600}, "method": {"name": "the phonons' Boltzmann equation with three-phonon, four-phonon and isotope scattering but none by electrons, and wave-like tunnelling between branches, on forces from r²SCAN", "program": "The DFT code, phono3py 4.13 and FourPhonon 1.3, with our own scripts for the force constants", "known_error": "In our test on six metals, against the lattice's part in published calculations that have the electrons' scattering, three came within 15% and three were about 2 to 4 times too high, and four carbides and nitrides that we checked for their high values were 4 to 9 times too high."}, "notes": ["The conductivity is a mean over directions, for the perfect lattice as it is at 0 K, whether or not that survives to this temperature.", "The force constants were fitted to the forces in 96 randomly displaced supercells, without the long-range forces of Born charges, which need a gap.", "In r²SCAN the crystal has no gap, or one of under 0.1 eV. Heat that electrons carry, which is most of a good metal's, is left out, and so is their scattering of phonons. In our test, InAs, InSb and black phosphorus, whose calculated gaps are under 0.1 eV, came within 13% of their measured conductivities. Cu, TiC and θ-TaN came within 15% of the lattice's part in published calculations that have that scattering, but W was 4 times as high. Al was about 2 to 3.5 times as high as published even without it.", "The strongest bonds set the cubic forces' share, which says little of a loosely held atom.", "The carriers' medians are weighted by the heat that each mode carries, and that of the free path needn't be the product of the other two. These medians follow whichever modes still carry the heat, so more scattering can raise them.", "Branches are counted from the lowest at each wavevector.", "The phonons' mesh has 4,046 wavevectors, and a listed mode's share of the heat is that of all its equivalent wavevectors together. The modes nearest Γ also stand for the longer waves that the mesh misses, so their shares, and those of the lowest frequencies, depend on the mesh.", "Tunnelling between branches is in the conductivity, and is left out of the shares of the heat and of the medians. Tunnelling isn't calculated again for any figure in grains, with one isotope or without four-phonon scattering.", "The grains' walls are taken to scatter every phonon.", "The heat capacity and the diffusivity too are the vibrations' alone.", "The supercells' electrons are smeared by 0.2 eV, which weakens any anomaly that comes from the Fermi surface.", "Wavevectors q are in the reciprocal axes of the conventional cell.", "The values leave out spin–orbit coupling."], "values": {"conductivity_W_per_m_K": 7.0, "conductivity_by_axis_W_per_m_K": {"a": 7.4, "b": 7.4, "c": 6.3}, "isotopically_pure_conductivity_W_per_m_K": 7.2, "conductivity_in_100_nm_grains_W_per_m_K": 5.6, "lattice_thermal_diffusivity_mm2_per_s": 2.1, "isochoric_heat_capacity_MJ_per_m3_K": 3.39, "heat_carriers": {"median_free_path_nm": 11, "median_speed_km_per_s": 2.6, "median_lifetime_ps": 4.6, "percent_of_heat_capacity_that_carries_half_the_heat": 2.9}, "frequency_below_which_heat_is_carried_cm-1": {"50%": 102, "90%": 196}, "percent_of_heat_by_frequency_cm-1": {"0 to 25": 4, "25 to 50": 17, "50 to 75": 10, "75 to 100": 18, "100 to 125": 21, "125 to 150": 11, "150 to 175": 3, "175 to 200": 8, "200 to 225": 5, "over 225": 4}, "percent_of_heat_by_branch": {"1": 21, "2": 21, "3": 38, "4": 2, "5": 3, "6": 4, "7 to 12": 11}, "modes_that_carry_the_most_heat": [{"branch": 3, "at": "q = (1/17, 0, 0)", "equivalent_wavevectors": 4, "frequency_cm-1": 28, "speed_km_per_s": 5.1, "lifetime_ps": 88, "percent_of_heat": 4.9}, {"branch": 3, "at": "q = (0, 0, 1/7)", "equivalent_wavevectors": 2, "frequency_cm-1": 35, "speed_km_per_s": 5.3, "lifetime_ps": 49, "percent_of_heat": 1.9}, {"branch": 3, "at": "q = (1/17, 0, 1/7)", "equivalent_wavevectors": 8, "frequency_cm-1": 47, "speed_km_per_s": 5.5, "lifetime_ps": 12, "percent_of_heat": 1.5}, {"branch": 3, "at": "q = (2/17, 1/17, 1/7)", "equivalent_wavevectors": 16, "frequency_cm-1": 76, "speed_km_per_s": 5.3, "lifetime_ps": 6.5, "percent_of_heat": 1.1}, {"branch": 1, "at": "q = (1/17, 0, 1/7)", "equivalent_wavevectors": 8, "frequency_cm-1": 22, "speed_km_per_s": 2.6, "lifetime_ps": 37, "percent_of_heat": 1.0}, {"branch": 3, "at": "q = (1/17, 1/17, 0)", "equivalent_wavevectors": 4, "frequency_cm-1": 44, "speed_km_per_s": 5.6, "lifetime_ps": 17, "percent_of_heat": 1.0}, {"branch": 3, "at": "q = (3/17, 1/17, 1/7)", "equivalent_wavevectors": 16, "frequency_cm-1": 97, "speed_km_per_s": 4.8, "lifetime_ps": 7.3, "percent_of_heat": 1.0}, {"branch": 3, "at": "q = (1/17, 1/17, 1/7)", "equivalent_wavevectors": 8, "frequency_cm-1": 57, "speed_km_per_s": 5.5, "lifetime_ps": 8.4, "percent_of_heat": 0.9}], "heat_capacity_weighted_anharmonic_linewidth_percent_of_frequency": 1.3, "cubic_forces_at_classical_thermal_displacements_percent_of_harmonic": 18, "four_phonon_percent_of_heat_carrying_phonons_scattering": 11, "tunnelling_percent_of_conductivity": 2}, "structure": {"cell": {"a": 3.599, "c": 7.416}, "sites": [["Ta", "2a", 0, 0, 0], ["Ni", "2b", 0, 0, 0.5], ["Ni", "4d", 0, 0.5, 0.25]], "relaxed_in": "r²SCAN", "starting_structure": "a measured one from the Crystallography Open Database"}, "ground_state": {"method": "r²SCAN", "program": "dft", "energy_above_hull_meV_per_atom": 0, "magnetic_order": "none"}, "notes_on_the_results": {"notes": ["The conductivity would be 16% higher without four-phonon scattering, and 2% lower in the relaxation-time approximation.", "Our own correction for the longest sound waves, which phono3py's mesh samples poorly, gives 6% of the conductivity.", "A separate calculation of its harmonic spectrum, by frozen waves, found no imaginary mode at its own wavevectors."]}, "run_times": {"this_property": ["Drawing of randomly displaced supercells: 1 s on 4 vCPUs (AMD EPYC).", "r²SCAN single point, 90 runs: from 12 s (16 atoms, 108 k-points) to 5.2 min (32 atoms, 160 k-points) on 16 vCPUs, summing to 78 min.", "r²SCAN single point, 10 runs (16 atoms): from 25 s (80 k-points) to 38 s (96 k-points) on 4 vCPUs (AMD EPYC), summing to 6.0 min.", "phono3py and FourPhonon, phonon Boltzmann transport with three-phonon scattering and randomly sampled four-phonon processes, after a fit of force constants to given forces (4 atoms, 4,046 three-phonon q-points): 2.9 min on 16 vCPUs (Intel Xeon).", "Together these used 22 vCPU-hours."]}}